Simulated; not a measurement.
{"property": "capture of carriers at a defect's level", "host": "tetragonal SrTiO₃", "formula": "SrTiO3", "space_group": "I4/mcm", "defect": "Tc on a site of Ti", "symbol": "Tc_Ti", "level": "(+2/+1)", "series": ["Capture at the levels of Tc_Ti in tetragonal SrTiO₃", "Capture at the (+2/+1) level of Tc_Ti in tetragonal SrTiO₃, alone and with a neighbouring defect", "Capture at the (+2/+1) level of defects on a site of Ti in tetragonal SrTiO₃", "Capture at the (+2/+1) level of Tc on a cation's site, in several hosts"], "method": "Every value is calculated by DFT, and not measured, in our plane-wave PAW DFT code. Each is under its method's name: the screened hybrid HSE06; DD-r²SCAN, which is r²SCAN with a share of 1/ε∞ = 0.177 of unscreened exact exchange; the middle-range hybrid HISS; or plain r²SCAN, whose gap is too narrow. The cell has 130 sites, on r²SCAN's lattice, with one mean-value k-point and smooth cutoffs centred on 510 eV (HSE06 and HISS) and 540 eV (DD-r²SCAN and r²SCAN). Each charge's start came from a search of many sites, shapes and spins in r²SCAN and HSE06. HSE06 relaxed those starts. To find two states that a downhill path joins, one charge's structure is then given the other charge and relaxed. Each method relaxed both states at those spins, and followed each along the line through the minima, with closed shells kept unpolarised. Lower electronic states were searched for at both minima's structures, and not at the other points. The points take a looser SCF tolerance than the default, which moved a test's energy by under 0.2 meV. Where the carrier leaves its orbital on the defect, the difference of the two curves is extended as a straight line. Levels have Kumagai and Oba's correction (Phys. Rev. B 89, 195205), and count from that method's own band edges. The ions beyond the cell are added, as a second vibration that a point charge displaces, to the relaxation energies, Huang–Rhys factors, light, barriers and cross-sections. Cross-sections follow Alkauskas, Yan and Van de Walle (Phys. Rev. B 90, 075202), on each method's anharmonic curves. All take HSE06's electron–phonon coupling with the bands within 26 meV of the edge, uncorrected for the cell's charge, and a point charge's Sommerfeld factor at HSE06's harmonic mean mass. That analysis is by our own code. There is no spin–orbit coupling, dispersion term, vibrational entropy or narrowing of the gap by vibrations.", "lab_check": {"result": "This kind missed most of the marks that were set before it was compared with measurements. Only its levels passed. The figures are HSE06's, mostly for Si, Ge and GaN, and no gate oxide or silicon nitride was checked.", "levels": "Passed in HSE06 and DD-r²SCAN, and missed in the other two. 55 of 57 were found, and missed by 0.13 eV on average (10% of the gap), and by up to 0.67. DD-r²SCAN's missed by 0.13, HISS's by 0.18 and r²SCAN's by 0.28. Differences within a host missed by 0.14 eV, which is 90% of their mean size, though those over 0.2 eV had the right sign in 93% of pairs. The only three in oxides (Ga₂O₃ and ZnO) were all about 0.4 eV too shallow (34 to 71% of their depth). HSE06's gaps of GaN and AlN are 8% too narrow, and the other hybrids' 5 to 16% too wide. Oxides' gaps may be further off.", "relaxation_energies": "Missed. 20 were too large by 0.17 eV on average (53% of the measured mean), as an offset and not a factor, and the other hybrids' were larger still. In GaN about 0.07 eV of that comes from how the measured ones are defined. Changes within a host were good to 28%, and those over 0.1 eV had the right sign in 96% of pairs. Ten phonon energies were 37% too low, largely as they leave out the ions beyond the cell.", "light": "Missed. All 16 energies were too low, by 0.45 eV on average (17%; DD-r²SCAN's missed by 12% and HISS's by 11%) and by up to 1.3 in ZnO, though changes over 0.2 eV within a host all had the right sign. Ten widths in GaN were within 11% on average, but their order was unreliable.", "cross_sections": "Missed badly. 30 of 44 got a value. The 16 that release under three times their relaxation energy were off by a median factor of 10, and by up to 10⁵. The other 14 were off by a median factor of about 6,000, and by up to 10¹⁰ or more, nearly all too low, as were all 7 at attractive centres.", "barriers": "Missed. The cross-sections' own had a value for only 11, which missed by 0.02 eV on average, or as much as their size. Of the 16 classical barriers on the curves, 8 were under 0.1 eV, and the rest were 0.12 to 2.3 eV. So a high barrier or a small cross-section here doesn't show that the real capture is slow."}, "known_error": "A random sample, of 69 levels of 25 defects, was repeated in HSE06 in a cell about twice as large, at one k-point. In gaps over 2 eV the levels moved by 0.3% of the gap on average, the relaxation energies by 1.5% of their mean and the barriers by 5% of theirs. In narrower gaps those were 1.3%, 7% and 27%, the last mostly in a few cases. Cross-sections typically moved under twofold, but at worst by over 10⁵ (in Ge). By the later, fuller set of those repeats, about one in nine distances between the minima, and one in seven Huang–Rhys factors, moved by 10% or more. Searching 26 crossings in all coordinates changed their barriers by about 20% of their mean, and lowered 5 by over 0.1 eV. In a small cell, VASP's HSE06 repeated 172 sums of the two relaxation energies to 0.3% of their mean in the wider gaps, and to 0.5% in the narrower. In one more it ended in another electronic state, and was 55% higher. A barrier that rests on an extended curve is rough. Searching 47 defects again, with three times the random moves, found a state that was over 0.1 eV lower at 5 of their 154 stable charges (3%), all in oxides.", "definitions": "Q is the mass-weighted distance along the straight line from the higher charge's minimum (x = 0) to the lower's (x = 1). A charge's relaxation energy is its energy at the other's structure above its own minimum. Its phonon energy is from the cell's curvature along Q about that minimum, and its Huang–Rhys factor counts the phonons in its relaxation. A barrier on the curves is the least classical energy at which the two states meet, with the carrier at its band's edge. Tunnelling or a crossing off the line can make a real activation energy far lower, and a repulsive centre's field adds to it. Marcus's is (released − λ)²/4λ, for the mean relaxation energy λ, where the two are within twofold. A capture is inverted if it releases more than the final charge's relaxation energy. Light's energies are vertical ones, between the level and that band's edge. They're given where they lie in the gap and both charges keep the carrier on the defect, and don't show that it glows. A width is at half height, for a Gaussian. It takes one vibration along the line for all those in the cell, and so is narrower than they would give wherever soft and stiff ones both take part. A cross-section is for direct capture by many phonons alone, into one final structure, and is the coefficient over √(3kT/m), with the density-of-states mass. It leaves out capture through excited or hydrogen-like states, other vibrations, Auger capture and light, so a real one can be far larger. The carrier is taken to be in its band, though many oxides trap holes by themselves. A host's atom between the sites, with an empty site beside it, has sometimes just swung aside by about 1 Å, with its bonds whole. A small v is a vacancy.", "notes_with_values_in_HSE06_unless_they_name_another_method": ["This host has a very soft polar vibration, so its values depend more than most on the cell and the lattice.", "Some of these results are doubtful; see the notes after them."], "band_gap_eV": {"HSE06": 3.35, "DD-r²SCAN": 3.75, "HISS": 4.06, "r²SCAN": 2.3}, "level_above_valence_band_eV": {"HSE06": 1.45, "DD-r²SCAN": 1.54, "HISS": 1.56, "r²SCAN": 1.03}, "distance_between_the_minima_u½Å": {"HSE06": 1.79, "DD-r²SCAN": 2.3, "HISS": 1.67, "r²SCAN": 1.35}, "longest_move_of_an_atom_Å": {"HSE06": 0.1, "DD-r²SCAN": 0.12, "HISS": 0.11, "r²SCAN": 0.07}, "part_of_each_relaxation_energy_from_ions_beyond_the_cell_eV": 0.31, "states": [{"charge": 2, "net_spin_μB": 1, "structure_in_HSE06": "One Tc lies on a 6-fold site of Ti, with 6 O at 1.82 to 1.99 Å.", "relaxation_energy_eV": {"HSE06": 0.91, "DD-r²SCAN": 0.9, "HISS": 1.01, "r²SCAN": 0.75}, "phonon_energy_meV": {"HSE06": 40, "DD-r²SCAN": 31, "HISS": 47, "r²SCAN": 46}, "Huang_Rhys_factor": {"HSE06": 18.0, "DD-r²SCAN": 23.0, "HISS": 18.0, "r²SCAN": 13.0}}, {"charge": 1, "net_spin_μB": 2, "structure_in_HSE06": "One Tc lies on a 6-fold site of Ti, with 6 O at 1.88 to 2.00 Å.", "relaxation_energy_eV": {"HSE06": 0.93, "DD-r²SCAN": 0.93, "HISS": 1.05, "r²SCAN": 0.77}, "phonon_energy_meV": {"HSE06": 41, "DD-r²SCAN": 32, "HISS": 47, "r²SCAN": 47}, "Huang_Rhys_factor": {"HSE06": 19.0, "DD-r²SCAN": 23.0, "HISS": 19.0, "r²SCAN": 13.0}}], "electron_capture": {"reaction": "Tc_Ti(+2) + e⁻ → Tc_Ti(+1)", "centre": "attractive", "energy_released_eV": {"HSE06": 1.9, "DD-r²SCAN": 2.21, "HISS": 2.5, "r²SCAN": 1.27}, "barrier_rests_on_an_extended_curve_in": "HSE06, DD-r²SCAN, HISS and r²SCAN", "barrier_on_the_curves_eV": {"r²SCAN": 0.08}, "Marcus's_barrier_eV": {"HSE06": 0.26, "DD-r²SCAN": 0.45, "HISS": 0.53, "r²SCAN": 0.08}, "emitted_light_eV": {"HSE06": 0.97, "DD-r²SCAN": 1.28, "HISS": 1.45, "r²SCAN": 0.5}, "its_width_at_0_K_eV": {"DD-r²SCAN": 0.51, "HISS": 0.59}, "absorbed_light_that_frees_the_carrier_eV": {"HSE06": 2.81, "DD-r²SCAN": 3.11, "HISS": 3.51, "r²SCAN": 2.02}, "doubts_on_the_cross_section": "An attractive centre often captures much faster through its hydrogen-like states.", "direct_multiphonon_cross_section_at_300_K_cm²": {"HSE06": 1.1e-17, "DD-r²SCAN": 3.6e-19, "HISS": 7.8e-20, "r²SCAN": 2.5e-16}, "its_range_among_the_hybrids_in_decades": 2.1, "in_HSE06": {"coupling_eV_per_u½Å": 0.014, "coupling_taken_at": "Tc_Ti(+1)", "Sommerfeld_factor_at_300_K": 1.4, "coefficient_at_300_K_cm³_per_s": 1.3e-10, "cross_section_cm²": {"150 K": 7.9e-18, "450 K": 2e-17}, "its_activation_energy_near_300_K_eV": 0.03}}, "hole_capture": {"reaction": "Tc_Ti(+1) + h⁺ → Tc_Ti(+2)", "centre": "repulsive", "energy_released_eV": {"HSE06": 1.45, "DD-r²SCAN": 1.54, "HISS": 1.56, "r²SCAN": 1.03}, "barrier_rests_on_an_extended_curve_in": "HSE06, DD-r²SCAN, HISS and r²SCAN", "barrier_on_the_curves_eV": {"HSE06": 0.09, "HISS": 0.08, "r²SCAN": 0.02}, "Marcus's_barrier_eV": {"HSE06": 0.08, "DD-r²SCAN": 0.11, "HISS": 0.07, "r²SCAN": 0.02}, "emitted_light_eV": {"HSE06": 0.55, "DD-r²SCAN": 0.64, "HISS": 0.55, "r²SCAN": 0.29}, "its_width_at_0_K_eV": {"DD-r²SCAN": 0.49}, "absorbed_light_that_frees_the_carrier_eV": {"HSE06": 2.39, "DD-r²SCAN": 2.48, "HISS": 2.61, "r²SCAN": 1.81}, "doubts_on_the_cross_section": "With the coupling at Tc_Ti(+2) instead, HSE06 gives 3.2e-16 cm², though that coupling may be another orbital's.", "direct_multiphonon_cross_section_at_300_K_cm²": {"HSE06": 1.3e-17, "DD-r²SCAN": 9.2e-18, "HISS": 1.2e-17}, "its_range_among_the_hybrids_in_decades": 0.2, "in_HSE06": {"coupling_eV_per_u½Å": 0.015, "coupling_taken_at": "Tc_Ti(+1)", "Sommerfeld_factor_at_300_K": 0.77, "coefficient_at_300_K_cm³_per_s": 8.6e-11, "cross_section_cm²": {"150 K": 9.8e-18, "450 K": 1.8e-17}, "its_activation_energy_near_300_K_eV": 0.02}}, "agreement_between_methods": {"the_level_lies": {"in the gap's lower half": "HSE06, DD-r²SCAN, HISS and r²SCAN"}, "the_lower_barrier_on_the_curves_is": {"the hole's": "HSE06, DD-r²SCAN, HISS and r²SCAN"}, "the_electron's_capture_is": {"inverted": "HSE06, DD-r²SCAN, HISS and r²SCAN"}, "the_hole's_capture_is": {"inverted": "HSE06, DD-r²SCAN, HISS and r²SCAN"}, "range_of_λ_among_the_hybrids_as_percent_of_its_mean": 12}, "atoms_in_HSE06": {"orbital_that_takes_the_carrier": "By Löwdin's projections at x = 0.5 and one k-point, which can make like atoms differ, it has 53% on Tc1 (mostly d), 12% on O1 (mostly p), 11% on O2 (mostly p) and 8% on O4 (mostly p), and 1% on the half of the atoms that is furthest from the defect.", "bonds_and_near_distances_that_change_most_Å_from_+2_to_+1": ["O2–Ti2 2.190 → 2.039", "Ti1–O4 2.101 → 1.970", "O1–Ti3 2.210 → 2.088", "O2–Tc1 1.827 → 1.922", "O1–Sr8 2.919 → 2.829", "O4–Tc1 1.882 → 1.970"], "columns": "atom | place at x = 0, in Å from the defect's middle | move to x = 1, in Å | moments at x = 0 and 1, in μB | Bader charges likewise", "nearest_atoms": ["Tc1 | 0.00 0.00 0.00 | 0.00 -0.01 0.01 | 0.69 1.42 | 2.64 2.42", "O1 | 1.28 -1.28 0.12 | 0.10 -0.01 -0.02 | -0.03 0.07 | -1.15 -1.25", "O2 | -1.36 1.22 0.03 | -0.07 0.07 -0.03 | -0.03 0.06 | -1.16 -1.27", "O3 | -0.03 -0.09 -1.87 | -0.01 0.00 0.00 | 0.09 0.07 | -1.21 -1.24", "O4 | 1.29 1.36 -0.03 | 0.04 0.08 0.00 | 0.09 0.10 | -1.22 -1.29", "O5 | -1.36 -1.42 0.09 | -0.01 -0.05 0.01 | 0.06 0.07 | -1.27 -1.29", "O6 | -0.01 0.07 1.99 | -0.01 0.00 -0.03 | 0.05 0.05 | -1.28 -1.28", "Sr1 | -2.76 -0.03 1.98 | 0.01 0.02 -0.02 | 0.00 0.01 | 1.65 1.64", "Sr2 | 0.03 2.79 1.98 | 0.00 -0.02 -0.03 | 0.00 0.01 | 1.65 1.64", "Sr3 | -2.77 -0.01 -2.01 | 0.02 0.00 0.02 | 0.00 0.01 | 1.65 1.64", "Sr4 | 0.01 -2.80 1.98 | 0.01 0.01 -0.02 | 0.00 0.01 | 1.65 1.64", "Sr5 | 2.81 0.00 1.99 | -0.01 0.00 -0.03 | 0.00 0.01 | 1.65 1.65", "Sr6 | 0.02 2.80 -2.00 | 0.00 -0.03 0.02 | 0.00 0.01 | 1.65 1.64", "Sr7 | 0.01 -2.80 -2.00 | 0.00 0.02 0.02 | 0.00 0.01 | 1.65 1.64", "Sr8 | 2.81 0.01 -2.01 | -0.02 0.00 0.03 | 0.00 0.01 | 1.65 1.64", "Ti1 | 2.80 2.83 -0.04 | -0.02 -0.05 0.00 | 0.00 0.01 | 2.40 2.41", "Ti2 | -2.82 2.85 -0.03 | 0.05 -0.03 -0.01 | 0.00 0.01 | 2.39 2.40", "Ti3 | 2.86 -2.83 -0.02 | -0.02 0.04 0.01 | 0.00 0.01 | 2.39 2.40"]}, "curves_in_HSE06": {"columns": "x | Q in u½Å | the cell's energy in eV above its own minimum, of Tc_Ti(+2) | of Tc_Ti(+1). Brackets mark a point that the curve leaves out, as one charge's electrons are changing their state there or before it, and a dash one that wasn't obtained.", "points": ["-1.91 | -3.42 | 2.622 | –", "-1.44 | -2.58 | 1.419 | –", "-0.97 | -1.73 | 0.615 | –", "-0.48 | -0.86 | 0.147 | (1.295)", "0.00 | 0.00 | 0.000 | (0.621)", "0.25 | 0.45 | 0.038 | 0.353", "0.50 | 0.90 | 0.151 | 0.157", "0.75 | 1.34 | 0.336 | 0.039", "1.00 | 1.79 | 0.595 | 0.000", "1.47 | 2.64 | (1.145) | 0.144", "1.96 | 3.51 | – | 0.613", "2.43 | 4.36 | – | 1.420", "2.90 | 5.20 | – | 2.628"]}, "host_crystal": {"primitive_cell_Å": ["-5.5178 0.0000 0.0000", "0.0000 -5.5178 0.0000", "2.7589 2.7589 3.9129"], "supercell_matrix": [[-2, 1, 0], [-1, -1, 1], [2, 1, 3]], "nearest_image_Å": 12.3, "means_over_directions_in_r²SCAN": {"optical_permittivity": 5.65, "static_permittivity": 335.0, "mean_longitudinal_optical_phonon_meV": 91}, "masses_of_one_band_and_valley_in_HSE06": {"electron": {"density_of_states": 1.0, "harmonic_mean": 0.59}, "hole": {"density_of_states": 3.2, "harmonic_mean": 1.2}}}, "notes_on_the_results": {"notes_with_values_in_HSE06_unless_they_name_another_method": ["In HSE06 and r²SCAN the carrier changes its orbital on the defect between the minima. The curves keep to one orbital, so barriers beyond that change are less sure.", "In the search for starts, HSE06's perfect cell of this host gained energy by distorting, and a defect's two charges may take unequal parts of that gain."]}, "run_times": ["HSE06 relaxation and search for lower electronic states in our DFT code, 3 runs (130 atoms): 33 to 41 s each on one H100.", "HSE06 in our DFT code: both charges' relaxations, the points of both curves, and the searches for lower electronic states (130 atoms): 247 s on one H100.", "HSE06 relaxation of the perfect supercell, and band edges in the primitive cell, in our DFT code (130 atoms): 22 s on one H100.", "HSE06 electron–phonon couplings with the band edges in our DFT code (130 atoms): 183 s on one H100.", "DD-r²SCAN in our DFT code: both charges' relaxations, the points of both curves, and the searches for lower electronic states (130 atoms): 403 s on one H100.", "DD-r²SCAN relaxation of the perfect supercell, and band edges in the primitive cell, in our DFT code (130 atoms): 32 s on one H100.", "HISS in our DFT code: both charges' relaxations, the points of both curves, and the searches for lower electronic states (130 atoms): 316 s on one H100.", "HISS relaxation of the perfect supercell, and band edges in the primitive cell, in our DFT code (130 atoms): 38 s on one H100.", "r²SCAN in our DFT code: both charges' relaxations, the points of both curves, and the searches for lower electronic states (130 atoms): 1,214 s on 32 vCPUs (AMD EPYC 9755).", "r²SCAN relaxation of the perfect supercell, and band edges in the primitive cell, in our DFT code (130 atoms): 18 s on 32 vCPUs (Intel Xeon)."]}